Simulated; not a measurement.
{"film": "IrAl", "face": "IrAl(110)", "precursor": "Ir(EtCp)(cod)", "co_reactants": ["Al(C2H5)3"], "abbreviations": {"EtCpH": "1-ethylcyclopentadiene, C7H10", "EtCp": "ethylcyclopentadienyl, C7H9", "cod": "1,5-cyclooctadiene, C8H12"}, "about": "A calculated cycle of thermal atomic layer deposition (ALD), in growth on one face of the film itself, so it says nothing of nucleation on another material. Its values are calculated, and use a measurement only where they say so. The precursor and the process may never have been tried, and volatility wasn't calculated. * marks an adsorbed species, (g) a gas and (s) a solid. Formulas show which atoms are joined, and no multiple bonds.", "caveat": "In rev-vdW-DF2's tests of this slab with Cl, CO and an adatom, a finer k-mesh than the energies' moved an energy of adsorption by up to 0.04 eV (2.2%), a wider cell (where the site was the same) by 0.02 eV (1.0%), and more held layers by 0.08 eV (4.1%), where the percentages are of those energies' mean size.", "series": ["Thermal ALD on IrAl(110) with Al(C2H5)3, in which the metal's precursor changes", "Thermal ALD on IrAl(110) from Ir(EtCp)(cod), in which the co-reactant changes", "Thermal ALD from Ir(EtCp)(cod) and Al(C2H5)3, in which the film or its face changes"], "conditions": "Ir(EtCp)(cod) at 10 Pa for 2 s, then Al(C2H5)3 at 100 Pa for 10 s, each followed by 5 s in vacuum. Single Al(C2H5)3 units are in equilibrium with larger molecules, which are taken to land as such units with no barrier.", "method": {"slab": "The slab was cut from the crystal at rev-vdW-DF2's lattice (a = 3.006 Å), and is 6.5 Å thick, with its lowest 50% of atoms held and Al and Ir outermost. In rev-vdW-DF2 it had the lowest surface energy, by only 1 to 3%, of 8 endings of 5 low-index faces that aren't polar, each in its smallest cell, at chemical potentials midway between those of the film's equilibria with its two neighbouring solids.", "dft": "Plane-wave PAW DFT in our DFT code. Each adsorbed fragment and each step was calculated alone on a slab about 11 to 14 Å wide. Learned potentials proposed poses and paths, and rev-vdW-DF2 gave the structures and the adsorbates' harmonic vibrations. r²SCAN+rVV10, optB88-vdW and RPBE are single points on those. optB88-vdW is close kin to rev-vdW-DF2, so their agreement shows little. RPBE has no dispersion, and can leave a molecule unbound on those structures, which acts as a false barrier to its landing, so its kinetics means little for bulky precursors.", "network": "The steps were listed by rule: the loss of each ligand, the scissions of small fragments, chosen transfers of H and of ligands, and the ways to volatile products. A step outside that list may be faster. A metal complex or silane that any of our cycles doses is taken only in the pose in which it lands, even where a step makes it on the face. Some have a form that is lower by 0.2 to about 2 eV, so such a step can be far too slow. A larger ligand breaks down only by the one or two routes that a rough search with the learned potential PET-MAD found easiest, and takes H in one order. That choice matters: for one Ru precursor, adding other cycles' carbon fragments cut the growth 7 to 600 times, and the precursor's own deposition thousands of times. The co-reactant by itself runs on all this cycle's steps, which depend on the precursor's ligands, so its own deposit, and whether growth counts as self-limited, can differ greatly between cycles on one face.", "rates": "Harmonic transition-state theory, on the adsorbates' own modes less a saddle's lowest, with those under 50 cm⁻¹ raised to that, and ideal gases with their full entropy. There's no tunnelling, and equivalent paths count once. Diffusion and a molecule's landing in its adsorbed state are assumed to have no barrier. An atom joins or leaves a solid, with no barrier, as a bare adatom. On a flat face a lone one usually lies well above the solid, so the last ligand may leave more easily at a real step or island. A metal atom can also do so with one of the face's O, as at a kink, and in a further run with one halogen. Either can give etching, which may or may not be real. Where DFT's layers of a compound film's own elements, or of Al or Zn, gather into islands, atoms also pass straight between those and the solids, which can speed etching as well as growth, though a step's values are a lone adatom's. Other atoms first have to leave theirs.", "simulation": "Our own mean-field rate equations, with 15 sites a nm² and nothing fitted to measurements, ran from the clean face for up to 100 cycles. Residues can go on building up for thousands, so even a growth that isn't marked as still changing may later fall, or stop. By-products never return, one with a metal, Si or B but no C or H leaves no faster than its vapour pressure in that functional allows (where it isn't also a reactant, and the calculated solids and 100 Pa of O2 can make it up; RPBE's is often many powers of ten above the others', and can give false etching), and the face keeps its structure. In a cycle, residues stay on top and block the face, and a solid that their chemical potentials favour is only noted. The precursor was also run by itself, on the steps that all its cycles on this face share, and once more with its metal's carbides, nitrides, oxides and phosphides free to grow and one atomic layer of the film within reach. Any carbon of its own can also become graphite, with no barrier, in a third such run, and in no other. In those three its own O, and its N except on a nitride, are crowded as its other fragments are. No other solid has a surface of its own, so the model can miss the growth of an oxide that ends a real window. The cycles ended sooner only where they repeated exactly, or were very slow to integrate. Any others are marked as still changing if their deposit varied by over 5% plus 0.005 atoms a nm² in the last 30, unless they swing. A swing's mean can depend on the time steps. The metal and each calculated compound of the film's two elements can grow, with no barrier to nucleation or to mixing, though a bare metal atom reaches a compound only through its pure solid, and one atomic layer of the earlier film can react in each cycle, or in the whole of a reactant's run by itself. Many windows rest on that depth. Bare foreign adatoms that are under 1e-20 a site name no solid, unless the face also holds islands of them, or bare carbon chains.", "crowding": "A fragment's binding weakens as in DFT's layers of it, or of one with the same two or more atoms other than H, and steeply beyond the densest, which a small cell can make too sharp for a large ligand. Any other, and NH3, is raised by the layer's spreading pressure times its van der Waals footprint, and if it's volatile by at most its binding. Any attraction in DFT's layers is left out, unless single atoms gather into islands. A gas with a calculated vapour pressure counts as volatile above 1e-4 Pa, a sharp switch that can itself start or stop the growth. Only this cycle's own layers lend their curves, so another cycle on this face may crowd the same fragment differently. A molecule that may lie on top of the layer takes almost no room, so one that evaporates slowly can pile up past a layer. A metal complex's saddle is raised as its reactants are, and any other by the mean of its two sides. There are no hydrogen bonds between unlike species, so NH3 and H2O are hindered too much. In 5678 of our rev-vdW-DF2 calculations of a fragment or a saddle in a layer of another, made after this rule was chosen, the mean rise was 0.52 eV, and 0.80 eV by this rule, whose mean error was 0.50 eV (77% of the rises' mean size). 40% of those layers were of O, CO, Cl or F, and 75% on pure metals. A full layer can jam, since a step's products need their whole size in it, which can give a false lack of growth. Growth can be very sensitive to those sizes: making one residue 7% smaller cut one cycle's a hundredfold, and giving fragments that differ only in H their own sizes, in place of one, moved some onsets by over 200 K, in several functionals alike. The model also assumes that H crowds only H, that bare metal atoms crowd only each other, that a co-reactant's own O, N, halogen, Si, B, Al or Zn species crowd only each other (but for O beside a halide or oxide precursor), and that all the rest crowd each other. In DFT's layers those groups do crowd each other. The assumption stands in for a real layer's defects and for reactions on top of it, so the groups' amounts can add up to more than a real face holds. One further run has a single group. Where a layer was calculated in two cells, and its lone fragment binds more strongly in the wider one than in the narrower, that gain is left out, as is any smaller repulsion."}, "checks_against_measurements": ["This model missed our pass mark against published processes (70% of each outcome right, and temperatures within 50 K, better than guessing their median and 75% in order). So did an earlier version, whose cases guided its changes. It ran at its own doses, on flat faces, and is fitted to no case, but wasn't built blind to any. Growth counted, self-limited or not, at any temperature that the paper tried, unless one foreign solid stayed favoured. The figures are rev-vdW-DF2's. Its new cases are too few for a pass. Of 6 processes that grew the metal, it grew it in 3, but all of those are just old cases with one more dose. In 6 that grew an oxide or a nitride, it grew no metal, but nothing else either. For 7 precursors, its temperatures of decomposition were a mean 219 K from the published ones (42% of the absolute temperature; +162 K with its sign), or 120 K (23%; +40 K) if their carbon can become graphite, against 85 K for guessing their median. Many of the published ones are only upper bounds, and one is disputed. On the old cases, which are no test of the changes, it grew the metal in 19 of the 24 that did (RPBE in 4, and rev-vdW-DF2 in 2 if every adsorbate crowds every other), and wrongly in 3 of the 11 that didn't. It was off by 78 K (16%; +58 K) in 18 lowest reported temperatures of growth, against 47 K for guessing, and by 267 K (50%; +255 K) in 8 of decomposition, or 126 K (24%; +37 K) with graphite, against 86 K. Temperatures outside 50 to 650 °C count as those ends, and without graphite 9 of the 15 precursors didn't decompose below 650 °C. Most of the processes that grew the metal burn the ligands of Ru, Rh or Ir, and none confirms the model's growth from a chloride, or of a silicide or an aluminide.", "Against the tabulated enthalpies of 26 whole reactions of 12 precursors (halides, carbonyls and RuO₄), for each molecule of precursor, the mean absolute error was 1.57 eV (47% of the mean size) in rev-vdW-DF2, 1.59 (47%) in r²SCAN+rVV10, 1.94 (57%) in optB88-vdW and 1.76 (52%) in RPBE. Every one was too far uphill in every method, so the methods' spread doesn't show this error. VASP repeated three of them in all but RPBE, and was a further 0.05 to 0.36 eV uphill (2% to 13% of the error). In rev-vdW-DF2, 93 differences between them of over 0.3 eV (5.1 on average) were 15% off, and 95% had the right sign. So rev-vdW-DF2 missed our pass mark (0.5 eV and 15%). For 3 that burn two precursors' ligands, the mean absolute error was 5.53 eV (8.9% of the mean size) in rev-vdW-DF2, 4.46 (7.1%) in r²SCAN+rVV10, 5.67 (9.1%) in optB88-vdW and 4.88 (7.8%) in RPBE. So rev-vdW-DF2 missed our pass mark (the same).", "Against 15 barriers of small molecules on Ru, Rh, Ir and NiAl, derived from measurements (three are those of functionals that match molecular beams, one of them RPBE), the mean absolute error was 0.41 eV (46% of the mean size) in rev-vdW-DF2, 0.50 (55%) in r²SCAN+rVV10, 0.35 (39%) in optB88-vdW and 0.16 (18%) in RPBE. On average rev-vdW-DF2 put the 7 from the gas 0.56 eV (77%) too low, the 5 splittings on the surface 0.29 eV (31%) too low and the 3 recombinations 0.28 eV (22%) too high. In rev-vdW-DF2, 29 differences between them of over 0.2 eV (0.87 on average) were 58% off, and 86% had the right sign. So rev-vdW-DF2 missed our pass mark (0.2 eV and 25%, with differences under 50% off and 85% right in sign). RPBE met it. Trends between faces are barely tested. No measured case had a halogen, a precursor or a large ligand, or was on Mo or a silicide.", "Against 9 binding energies of H, O and small molecules on Ru, Rh and Ir, derived from measurements, the mean absolute error was 0.33 eV (29% of the mean size) in rev-vdW-DF2, 0.49 (43%) in r²SCAN+rVV10, 0.33 (29%) in optB88-vdW and 0.29 (25%) in RPBE. In rev-vdW-DF2, all of them were too strong. RPBE's error is mostly that of NH₃ and two alkanes, which it binds too weakly or not at all. In rev-vdW-DF2, 7 differences between them of over 0.2 eV (0.61 on average) were 25% off, and 100% had the right sign. So rev-vdW-DF2 missed our pass mark (0.2 eV and 25%, with differences under 50% off and 85% right in sign). Trends between faces are barely tested. No measured case had a halogen, a precursor or a large ligand, or was on Mo or a compound."], "this_network": {"fragments": 88, "steps": {"with a saddle": 104, "with no saddle on their lowest proposed path": 2, "with an estimated top": 3}, "layers": 11}, "how_steps_are_given": "Each functional's list is the reaction energy and the barrier (electronic, in eV), and log10 of the rate constant per second at 200, 300 and 400 °C. All are for the bare face, and count from reactants that lie apart, so crowding changes them. A rate is the constant times each reactant's coverage, and a landing's is for one site at its dose's pressure. The bonds and the prefactor are rev-vdW-DF2's, and the prefactor goes with the electronic barrier at 300 °C. The lists of fastest steps rank only scissions, chosen transfers and desorption, and not additions or most other reverse steps, which may be faster.", "cycle": {"simulation": "rev-vdW-DF2's at 400 °C", "outcome": "no growth of IrAl, with solid C favoured", "route": "A closed route for one unit of film, which doesn't run at any useful rate. It's pieced together from the commonest steps in any of that simulation's cycles, with a preference for taking up a co-reactant and for ordinary by-products.", "net": {"reaction": "Ir(EtCp)(cod)(g) + Al(C2H5)3(g) → IrAl(s) + cyclo[C(CCH2)CHCHCHCH](g) + 7 C2H4(g) + H2(g)", "electronic energy, and free energy at 200, 300 and 400 °C with each gas at 1 bar, in eV": {"rev-vdW-DF2": [5.01, -1.02, -2.13, -3.22], "r²SCAN+rVV10": [5.53, -0.5, -1.61, -2.7], "optB88-vdW": [4.83, -1.21, -2.31, -3.41], "RPBE": [3.34, -2.69, -3.8, -4.9]}, "agreement": "The functionals agree on the sign at 300 °C, where they differ by up to 2.19 eV, or 89% of its mean size.", "by_other_methods": {"about": "Enthalpy at 298 K, partly from measurement. The gases and the solid's free atoms are in each method, in Gaussians, with rev-vdW-DF2's vibrations. The atoms condense by their elements' measured enthalpies of sublimation (CRC Handbook, 2000), and a compound forms from its elements in rev-vdW-DF2. It has no spin–orbit coupling, whose lowering of a heavy atom would put deposition further downhill. No rate or simulation uses it. Against the tabulated enthalpies of 12 reductions of gaseous halides and oxides by H₂, the mean absolute error was 0.46 eV (20% of the mean size) in ωB97M-V, 0.55 (23%) in ωB97M(2) and 0.35 (15%) in CCSD(T). So ωB97M-V missed our pass mark (0.5 eV and 15%). On the 26 reactions by which the slabs' methods were checked, the mean absolute error was 0.72 eV (21% of the mean size) in ωB97M-V, 0.85 (25%) in ωB97M(2) and 0.32 (9.4%) in CCSD(T). On the 3 that burn ligands, the mean absolute error was 1.68 eV (2.7% of the mean size) in ωB97M-V, 1.68 (2.7%) in ωB97M(2) and 0.32 (2.1%) in CCSD(T) (on the 1 that gave a value). No scored case had Rh or Ir.", "enthalpy_at_25_°C_eV": {"CCSD(T)": 4.89, "ωB97M-V": 5.01, "ωB97M(2)": 5.94}}}, "doses": [{"dose": "Ir(EtCp)(cod)", "sum": "Ir(EtCp)(cod)(g) + Al* + 12 CCCHCCC* → IrAl(s) + cyclo[CCCHCHCCCHCH]* + cyclo[C(CC)CCHCHCH]* + 12 CCCHCHCC* + H2(g)", "steps": [{"step": "Ir(EtCp)(cod)(g) → Ir(EtCp)(cod)*", "rev-vdW-DF2": [-0.97, 0.0, 3.6, 3.6, 3.5], "r²SCAN+rVV10": [-1.15, 0.0, 3.6, 3.6, 3.5], "optB88-vdW": [-1.14, 0.0, 3.6, 3.6, 3.5], "RPBE": [0.47, 0.47, -6.7, -5.7, -4.9]}, {"step": "Ir(EtCp)(cod)* → Ir(cyclo[CH2CH2CHCHCH2CHCHCH])(EtCp)* + H*", "rev-vdW-DF2": [-1.5, 0.48, 8.6, 9.3, 9.9], "r²SCAN+rVV10": [-1.84, 0.39, 9.5, 10.1, 10.6], "optB88-vdW": [-1.13, 0.6, 7.4, 8.4, 9.1], "RPBE": [0.05, 0.61, 7.3, 8.3, 9.0], "bonds_at_the_saddle": "C–H 1.64 Å", "log10_prefactor": 13.6}, {"step": "Ir(cyclo[CH2CH2CHCHCH2CHCHCH])(EtCp)* → Ir(EtCp)* + cyclo[CH2CH2CHCHCH2CHCHCH]*", "rev-vdW-DF2": [-0.29, 0.83, 3.6, 5.3, 6.5], "r²SCAN+rVV10": [-0.41, 0.85, 3.4, 5.1, 6.3], "optB88-vdW": [-0.37, 0.75, 4.5, 6.0, 7.1], "RPBE": [-0.82, 0.41, 8.0, 8.9, 9.6], "bonds_at_the_saddle": "Ir–C 2.55 Å", "log10_prefactor": 12.6}, {"step": "cyclo[CH2CH2CHCHCH2CHCHCH]* → cyclo[CCH2CH2CHCHCHCH2CH]* + H*", "rev-vdW-DF2": [-0.26, 0.43, 10.0, 10.5, 10.9], "r²SCAN+rVV10": [-0.32, 0.38, 10.5, 10.9, 11.2], "optB88-vdW": [-0.14, 0.59, 8.4, 9.2, 9.7], "RPBE": [-0.17, 0.54, 8.9, 9.6, 10.1], "bonds_at_the_saddle": "C–H 1.52 Å", "log10_prefactor": 14.3}, {"step": "cyclo[CCH2CH2CHCHCHCH2CH]* → cyclo[CCCH2CH2CHCHCHCH2]* + H*", "rev-vdW-DF2": [-0.64, 0.03, 13.0, 13.1, 13.1], "r²SCAN+rVV10": [-0.65, 0.01, 13.0, 13.1, 13.1], "optB88-vdW": [-0.65, 0.05, 13.0, 13.1, 13.1], "RPBE": [-0.62, 0.04, 13.0, 13.1, 13.1], "bonds_at_the_saddle": "C–H 1.42 Å", "log10_prefactor": 13.3}, {"step": "cyclo[CCCH2CH2CHCHCHCH2]* → cyclo[CCCH2CHCHCHCHCH2]* + H*", "rev-vdW-DF2": [-0.54, 0.82, 6.0, 7.3, 8.2], "r²SCAN+rVV10": [-0.68, 0.82, 6.0, 7.3, 8.2], "optB88-vdW": [-0.45, 0.78, 6.4, 7.6, 8.5], "RPBE": [-0.44, 0.81, 6.1, 7.4, 8.3], "bonds_at_the_saddle": "C–H 1.52 Å", "log10_prefactor": 14.5}, {"step": "Ir(EtCp)* → Ir(cyclo[C(CHCH3)CHCHCHCH])* + H*", "rev-vdW-DF2": [-0.14, 0.61, 7.7, 8.5, 9.1], "r²SCAN+rVV10": [-0.3, 0.63, 7.5, 8.3, 9.0], "optB88-vdW": [0.12, 0.65, 7.3, 8.2, 8.8], "RPBE": [0.34, 0.8, 5.6, 6.8, 7.7], "bonds_at_the_saddle": "C–H 1.67 Å", "log10_prefactor": 13.9}, {"step": "cyclo[CCCH2CHCHCHCHCH2]* → cyclo[CCCH2CHCHCHCHCH]* + H*", "rev-vdW-DF2": [0.22, 1.67, -2.7, 0.1, 2.2], "r²SCAN+rVV10": [0.28, 1.73, -3.4, -0.4, 1.7], "optB88-vdW": [0.18, 1.68, -2.9, 0.0, 2.1], "RPBE": [0.2, 1.72, -3.2, -0.3, 1.8], "bonds_at_the_saddle": "C–H 1.53 Å", "log10_prefactor": 14.8}, {"step": "Ir(cyclo[C(CHCH3)CHCHCHCH])* → Ir* + cyclo[C(CHCH3)CHCHCHCH]*", "rev-vdW-DF2": [0.77, 1.45, -1.6, 1.0, 2.9], "r²SCAN+rVV10": [0.91, 1.61, -3.3, -0.4, 1.7], "optB88-vdW": [0.64, 1.29, 0.1, 2.4, 4.1], "RPBE": [0.82, 1.75, -4.7, -1.5, 0.7], "bonds_at_the_saddle": "Ir–C 3.49 Å", "log10_prefactor": 13.8}, {"step": "cyclo[CCCH2CHCHCHCHCH]* → cyclo[CCCH2CHCHCCHCH]* + H*", "rev-vdW-DF2": [0.26, 1.39, 0.4, 2.7, 4.3], "r²SCAN+rVV10": [0.18, 1.37, 0.6, 2.8, 4.4], "optB88-vdW": [0.34, 1.51, -0.9, 1.6, 3.4], "RPBE": [0.29, 1.46, -0.4, 2.0, 3.8], "bonds_at_the_saddle": "C–H 1.70 Å", "log10_prefactor": 14.9}, {"step": "cyclo[CCCH2CHCHCCHCH]* → cyclo[CCCH2CHCCCHCH]* + H*", "rev-vdW-DF2": [-0.27, 1.09, 3.1, 5.0, 6.3], "r²SCAN+rVV10": [-0.42, 1.11, 2.8, 4.7, 6.1], "optB88-vdW": [-0.2, 1.12, 2.8, 4.7, 6.1], "RPBE": [-0.13, 1.12, 2.8, 4.7, 6.0], "bonds_at_the_saddle": "C–H 1.59 Å", "log10_prefactor": 14.5}, {"step": "cyclo[CCCH2CHCCCHCH]* → cyclo[CCCHCHCCCHCH]* + H*", "rev-vdW-DF2": [-0.07, 1.14, 2.5, 4.4, 5.7], "r²SCAN+rVV10": [-0.15, 1.09, 3.1, 4.9, 6.1], "optB88-vdW": [0.02, 1.25, 1.3, 3.4, 4.9], "RPBE": [-0.04, 1.18, 2.0, 4.0, 5.4], "bonds_at_the_saddle": "C–H 1.50 Å", "log10_prefactor": 14.4}, {"step": "cyclo[C(CHCH3)CHCHCHCH]* → cyclo[C(CHCH2)CHCHCHCH]* + H*", "rev-vdW-DF2": [-0.41, 0.58, 7.1, 7.9, 8.6], "r²SCAN+rVV10": [-0.53, 0.47, 8.2, 8.9, 9.4], "optB88-vdW": [-0.31, 0.71, 5.7, 6.8, 7.6], "RPBE": [-0.15, 0.81, 4.6, 5.9, 6.8], "bonds_at_the_saddle": "C–H 1.47 Å", "log10_prefactor": 13.0}, {"step": "cyclo[C(CHCH2)CHCHCHCH]* → cyclo[C(CCH2)CHCHCHCH]* + H*", "rev-vdW-DF2": [0.42, 1.03, 3.7, 5.4, 6.5], "r²SCAN+rVV10": [0.39, 1.03, 3.7, 5.4, 6.6], "optB88-vdW": [0.51, 1.15, 2.4, 4.3, 5.7], "RPBE": [0.5, 1.13, 2.6, 4.5, 5.8], "bonds_at_the_saddle": "C–H 1.63 Å", "log10_prefactor": 14.4}, {"step": "cyclo[C(CCH2)CHCHCHCH]* → cyclo[C(CCH)CHCHCHCH]* + H*", "rev-vdW-DF2": [-0.01, 0.7, 6.8, 7.9, 8.7], "r²SCAN+rVV10": [-0.05, 0.69, 6.9, 7.9, 8.7], "optB88-vdW": [-0.07, 0.73, 6.5, 7.6, 8.4], "RPBE": [-0.13, 0.79, 5.9, 7.1, 8.0], "bonds_at_the_saddle": "C–H 1.54 Å", "log10_prefactor": 14.1}, {"step": "cyclo[C(CCH)CHCHCHCH]* → cyclo[C(CCH)CCHCHCH]* + H*", "rev-vdW-DF2": [-0.1, 0.55, 8.5, 9.3, 9.9], "r²SCAN+rVV10": [-0.16, 0.51, 8.9, 9.7, 10.2], "optB88-vdW": [-0.07, 0.62, 7.8, 8.7, 9.4], "RPBE": [-0.16, 0.5, 9.1, 9.8, 10.3], "bonds_at_the_saddle": "C–H 1.53 Å", "log10_prefactor": 14.1}, {"step": "cyclo[C(CCH)CCHCHCH]* → cyclo[C(CC)CCHCHCH]* + H*", "rev-vdW-DF2": [0.35, 1.35, 0.2, 2.5, 4.2], "r²SCAN+rVV10": [0.3, 1.37, 0.1, 2.4, 4.1], "optB88-vdW": [0.39, 1.43, -0.6, 1.9, 3.6], "RPBE": [0.51, 1.53, -1.6, 1.0, 2.9], "bonds_at_the_saddle": "C–H 1.43 Å", "log10_prefactor": 14.4}, {"step": "CCCHCCC* + H* → CCCHCHCC*", "times": "12", "rev-vdW-DF2": [-0.93, 1.13, 0.7, 2.8, 4.2], "r²SCAN+rVV10": [-1.01, 1.15, 0.5, 2.6, 4.1], "optB88-vdW": [-0.92, 1.16, 0.4, 2.5, 4.0], "RPBE": [-0.93, 1.27, -0.8, 1.5, 3.1], "bonds_at_the_saddle": "C–H 1.51 Å", "log10_prefactor": 12.7}, {"step": "2 H* → H2*, with no saddle by assumption", "note": "Many starts of H2* fell apart as they relaxed on the learned potential PET-MAD, so the simulation lets it split and rejoin with no saddle, beside any path that has one. DFT didn't test that.", "reaction_energy_eV": {"rev-vdW-DF2": 1.2, "r²SCAN+rVV10": 1.43, "optB88-vdW": 1.09, "RPBE": 1.04}}, {"step": "H2* → H2(g)", "rev-vdW-DF2": [0.04, 0.04, 11.7, 11.6, 11.5], "r²SCAN+rVV10": [0.04, 0.04, 11.7, 11.6, 11.5], "optB88-vdW": [0.06, 0.06, 11.5, 11.5, 11.4], "RPBE": [-0.01, 0.0, 12.2, 12.0, 11.9], "log10_prefactor": 11.9}, {"step": "Ir* → Ir(s)", "reaction_energy_eV": {"rev-vdW-DF2": -1.71, "r²SCAN+rVV10": -1.82, "optB88-vdW": -1.55, "RPBE": -1.53}}, {"step": "Ir(s) + Al* → IrAl(s)", "reaction_energy_eV": {"rev-vdW-DF2": -0.97, "r²SCAN+rVV10": -1.13, "optB88-vdW": -0.99, "RPBE": -1.17}}]}, {"dose": "Al(C2H5)3", "sum": "Al(C2H5)3(g) + cyclo[CCCHCHCCCHCH]* + cyclo[C(CC)CCHCHCH]* + 12 CCCHCHCC* → Al* + cyclo[C(CCH2)CHCHCHCH](g) + 12 CCCHCCC* + 7 C2H4(g)", "steps": [{"step": "Al(C2H5)3(g) → Al(C2H5)3*", "rev-vdW-DF2": [-2.06, 0.0, 4.9, 4.8, 4.8], "r²SCAN+rVV10": [-2.34, 0.0, 4.9, 4.8, 4.8], "optB88-vdW": [-2.05, 0.0, 4.9, 4.8, 4.8], "RPBE": [-0.58, 0.0, 4.5, 3.6, 3.0]}, {"step": "Al(C2H5)3* → Al(C2H5)2* + C2H5*, with no saddle by assumption", "note": "Many starts of Al(C2H5)3* fell apart as they relaxed on the learned potential PET-MAD, so the simulation lets it split and rejoin with no saddle, beside any path that has one. DFT didn't test that.", "reaction_energy_eV": {"rev-vdW-DF2": -0.47, "r²SCAN+rVV10": -0.59, "optB88-vdW": -0.36, "RPBE": -0.49}}, {"step": "cyclo[CCCHCHCCCHCH]* → CHCHCCCHCHCC*", "rev-vdW-DF2": [0.17, 1.91, -6.1, -2.6, -0.1], "r²SCAN+rVV10": [0.12, 2.1, -8.2, -4.3, -1.6], "optB88-vdW": [0.05, 1.81, -5.1, -1.8, 0.6], "RPBE": [-0.01, 1.79, -4.9, -1.6, 0.7], "bonds_at_the_saddle": "C–C 1.98 Å", "log10_prefactor": 14.2}, {"step": "CHCHCCCHCHCC* → CCCHCHCC* + C2H2*", "rev-vdW-DF2": [0.04, 1.46, -1.7, 0.9, 2.8], "r²SCAN+rVV10": [-0.19, 1.46, -1.8, 0.9, 2.7], "optB88-vdW": [0.12, 1.53, -2.5, 0.3, 2.2], "RPBE": [0.05, 1.46, -1.7, 0.9, 2.7], "bonds_at_the_saddle": "C–C 2.12 Å", "log10_prefactor": 13.7}, {"step": "Al(C2H5)2* → Al(C2H5)* + C2H5*", "rev-vdW-DF2": [-0.37, 0.36, 9.4, 10.0, 10.5], "r²SCAN+rVV10": [-0.32, 0.45, 8.4, 9.2, 9.8], "optB88-vdW": [-0.38, 0.34, 9.5, 10.2, 10.6], "RPBE": [-0.53, 0.3, 10.0, 10.5, 10.9], "bonds_at_the_saddle": "Al–C 2.81 Å", "log10_prefactor": 13.1}, {"step": "CCCHCHCC* → CCCHCCC* + H*", "times": "13", "rev-vdW-DF2": [0.93, 2.06, -6.4, -2.8, -0.3], "r²SCAN+rVV10": [1.01, 2.16, -7.5, -3.7, -1.0], "optB88-vdW": [0.92, 2.07, -6.5, -2.9, -0.3], "RPBE": [0.93, 2.2, -7.9, -4.1, -1.3], "bonds_at_the_saddle": "C–H 1.51 Å", "log10_prefactor": 15.3}, {"step": "CCCHCCC* → CCHCC* + C2*", "rev-vdW-DF2": [0.08, 1.44, -2.1, 0.5, 2.3], "r²SCAN+rVV10": [-0.07, 1.42, -1.9, 0.7, 2.5], "optB88-vdW": [0.15, 1.49, -2.6, 0.1, 2.0], "RPBE": [0.25, 1.6, -3.8, -0.9, 1.1], "bonds_at_the_saddle": "C–C 2.06 Å", "log10_prefactor": 13.2}, {"step": "Al(C2H5)* → Al* + C2H5*", "rev-vdW-DF2": [0.7, 1.51, -3.5, -0.8, 1.2], "r²SCAN+rVV10": [0.79, 1.75, -6.0, -2.8, -0.6], "optB88-vdW": [0.75, 1.55, -3.9, -1.1, 0.9], "RPBE": [1.09, 1.94, -8.0, -4.5, -2.0], "bonds_at_the_saddle": "Al–C 2.69 Å", "log10_prefactor": 12.6}, {"step": "CCHCC* → CHC* + C2*", "rev-vdW-DF2": [-0.16, 1.13, 0.9, 3.0, 4.4], "r²SCAN+rVV10": [-0.38, 1.1, 1.3, 3.3, 4.6], "optB88-vdW": [-0.18, 1.13, 1.0, 3.0, 4.5], "RPBE": [-0.03, 1.24, -0.2, 2.0, 3.6], "bonds_at_the_saddle": "C–C 2.02 Å", "log10_prefactor": 12.9}, {"step": "C2H5* → C2H4* + H*", "times": "3", "rev-vdW-DF2": [-0.64, 0.55, 7.5, 8.3, 8.9], "r²SCAN+rVV10": [-0.8, 0.49, 8.2, 8.9, 9.4], "optB88-vdW": [-0.52, 0.68, 6.1, 7.2, 7.9], "RPBE": [-0.49, 0.7, 6.0, 7.0, 7.8], "bonds_at_the_saddle": "C–H 1.55 Å", "log10_prefactor": 13.2}, {"step": "cyclo[C(CC)CCHCHCH]* + H* → cyclo[C(CCH)CCHCHCH]*", "rev-vdW-DF2": [-0.35, 1.01, 2.1, 4.0, 5.2], "r²SCAN+rVV10": [-0.3, 1.06, 1.5, 3.5, 4.8], "optB88-vdW": [-0.39, 1.04, 1.7, 3.6, 5.0], "RPBE": [-0.51, 1.02, 2.0, 3.9, 5.2], "bonds_at_the_saddle": "C–H 1.43 Å", "log10_prefactor": 12.8}, {"step": "cyclo[C(CCH)CCHCHCH]* + H* → cyclo[C(CCH)CHCHCHCH]*", "rev-vdW-DF2": [0.1, 0.65, 5.7, 6.9, 7.8], "r²SCAN+rVV10": [0.16, 0.67, 5.6, 6.8, 7.6], "optB88-vdW": [0.07, 0.69, 5.4, 6.6, 7.5], "RPBE": [0.16, 0.66, 5.6, 6.9, 7.7], "bonds_at_the_saddle": "C–H 1.53 Å", "log10_prefactor": 12.6}, {"step": "cyclo[C(CCH)CHCHCHCH]* + H* → cyclo[C(CCH2)CHCHCHCH]*", "rev-vdW-DF2": [0.01, 0.71, 4.1, 5.3, 6.2], "r²SCAN+rVV10": [0.05, 0.75, 3.6, 5.0, 5.9], "optB88-vdW": [0.07, 0.8, 3.1, 4.5, 5.5], "RPBE": [0.13, 0.92, 1.8, 3.5, 4.6], "bonds_at_the_saddle": "C–H 1.54 Å", "log10_prefactor": 11.6}, {"step": "cyclo[C(CCH2)CHCHCHCH]* → cyclo[C(CCH2)CHCHCHCH](g)", "rev-vdW-DF2": [3.07, 3.07, -12.2, -6.6, -2.7], "r²SCAN+rVV10": [3.54, 3.54, -17.2, -10.7, -6.2], "optB88-vdW": [2.74, 2.74, -8.6, -3.6, -0.2], "RPBE": [1.29, 1.29, 6.8, 9.1, 10.7], "log10_prefactor": 20.4}, {"step": "C2H2* + H* → CH2CH*", "rev-vdW-DF2": [0.55, 1.07, 1.1, 3.1, 4.5], "r²SCAN+rVV10": [0.69, 1.19, -0.2, 2.1, 3.6], "optB88-vdW": [0.53, 1.08, 1.0, 3.0, 4.4], "RPBE": [0.45, 1.02, 1.6, 3.5, 4.9], "bonds_at_the_saddle": "C–H 1.42 Å", "log10_prefactor": 12.6}, {"step": "C2* + H* → CHC*", "times": "2", "rev-vdW-DF2": [0.0, 1.05, 1.8, 3.7, 5.0], "r²SCAN+rVV10": [0.06, 1.13, 1.0, 3.0, 4.5], "optB88-vdW": [0.0, 1.1, 1.3, 3.3, 4.7], "RPBE": [-0.08, 1.05, 1.8, 3.7, 5.1], "bonds_at_the_saddle": "C–H 1.48 Å", "log10_prefactor": 13.0}, {"step": "CHC* + H* → CH2C*", "times": "3", "rev-vdW-DF2": [0.04, 1.1, 1.3, 3.3, 4.8], "r²SCAN+rVV10": [0.23, 1.21, 0.1, 2.4, 3.9], "optB88-vdW": [-0.04, 1.11, 1.2, 3.2, 4.7], "RPBE": [-0.1, 1.03, 2.0, 3.9, 5.3], "bonds_at_the_saddle": "C–H 1.39 Å", "log10_prefactor": 13.0}, {"step": "CH2C* + H* → CH2CH*", "times": "3", "rev-vdW-DF2": [0.0, 0.53, 6.5, 7.5, 8.2], "r²SCAN+rVV10": [-0.02, 0.53, 6.4, 7.4, 8.1], "optB88-vdW": [0.02, 0.54, 6.4, 7.4, 8.1], "RPBE": [-0.02, 0.65, 5.2, 6.4, 7.2], "bonds_at_the_saddle": "C–H 1.51 Å", "log10_prefactor": 12.1}, {"step": "CH2CH* + H* → C2H4*", "times": "4", "rev-vdW-DF2": [-0.05, 0.63, 5.7, 6.9, 7.7], "r²SCAN+rVV10": [0.02, 0.66, 5.5, 6.7, 7.6], "optB88-vdW": [-0.14, 0.66, 5.4, 6.7, 7.5], "RPBE": [-0.14, 0.64, 5.7, 6.9, 7.7], "bonds_at_the_saddle": "C–H 1.52 Å", "log10_prefactor": 12.5}, {"step": "C2H4* → C2H4(g)", "times": "7", "rev-vdW-DF2": [1.34, 1.34, 3.1, 5.4, 7.0], "r²SCAN+rVV10": [1.57, 1.57, 0.6, 3.3, 5.2], "optB88-vdW": [1.24, 1.24, 4.1, 6.3, 7.7], "RPBE": [0.69, 0.69, 10.0, 11.1, 11.9], "log10_prefactor": 17.2}]}]}, "competing_reactions": {"fastest_steps_of_each_reactant_and_ligand": {"Ir(EtCp)(cod)*": [{"step": "Ir(EtCp)(cod)* → Ir(EtCp)(cod)(g)", "rev-vdW-DF2": [0.97, 0.97, 7.9, 9.6, 10.8], "r²SCAN+rVV10": [1.15, 1.15, 6.0, 8.0, 9.4], "optB88-vdW": [1.14, 1.14, 6.1, 8.2, 9.6], "RPBE": [-0.47, 0.0, 13.0, 13.1, 13.1], "log10_prefactor": 18.2}, {"step": "Ir(EtCp)(cod)* → Ir(cyclo[CH2CH2CHCHCH2CHCHCH])(EtCp)* + H*", "values": "as above"}, {"step": "Ir(EtCp)(cod)* → Ir(cyclo[C(CHCH3)CHCHCHCH])(cod)* + H*", "rev-vdW-DF2": [-1.44, 0.72, 5.7, 6.9, 7.8], "r²SCAN+rVV10": [-1.74, 0.6, 7.0, 8.0, 8.7], "optB88-vdW": [-1.17, 0.92, 3.5, 5.1, 6.2], "RPBE": [-0.08, 0.92, 3.6, 5.2, 6.3], "bonds_at_the_saddle": "C–H 1.51 Å", "log10_prefactor": 13.2}], "Al(C2H5)3*": [{"step": "Al(C2H5)3* → Al(C2H5)2* + C2H5*", "note": "Its lowest proposed path had no saddle. Any further barrier is the height of a pose on that path over the lowest one.", "rev-vdW-DF2": [-0.47, 0.0, 12.5, 12.5, 12.5], "r²SCAN+rVV10": [-0.59, 0.0, 12.3, 12.3, 12.3], "optB88-vdW": [-0.36, 0.0, 12.8, 12.7, 12.6], "RPBE": [-0.49, 0.0, 12.8, 12.7, 12.6], "log10_prefactor": 12.5}, {"step": "Al(C2H5)3* → Al(C2H5)3(g)", "rev-vdW-DF2": [2.06, 2.06, -2.4, 1.3, 3.8], "r²SCAN+rVV10": [2.34, 2.34, -5.4, -1.2, 1.7], "optB88-vdW": [2.05, 2.05, -2.2, 1.4, 3.9], "RPBE": [0.58, 0.58, 13.0, 13.1, 13.1], "log10_prefactor": 19.4}], "(EtCp)*": [{"step": "(EtCp)* → cyclo[C(CHCH3)CHCHCHCH]* + H*", "rev-vdW-DF2": [-0.41, 0.23, 11.5, 11.7, 11.9], "r²SCAN+rVV10": [-0.58, 0.16, 12.3, 12.4, 12.4], "optB88-vdW": [-0.3, 0.32, 10.6, 11.0, 11.2], "RPBE": [-0.27, 0.4, 9.8, 10.3, 10.6], "bonds_at_the_saddle": "C–H 1.45 Å", "log10_prefactor": 13.8}], "cod*": [{"step": "cod* → cyclo[CH2CH2CHCHCH2CHCHCH]* + H*", "rev-vdW-DF2": [-0.01, 0.8, 6.2, 7.4, 8.2], "r²SCAN+rVV10": [-0.1, 0.83, 6.0, 7.2, 8.1], "optB88-vdW": [0.05, 0.88, 5.4, 6.7, 7.7], "RPBE": [0.18, 0.93, 4.9, 6.3, 7.3], "bonds_at_the_saddle": "C–H 1.64 Å", "log10_prefactor": 14.4}, {"step": "cod* → cod(g)", "rev-vdW-DF2": [1.85, 1.85, -0.2, 3.1, 5.5], "r²SCAN+rVV10": [2.23, 2.23, -4.2, -0.2, 2.6], "optB88-vdW": [1.66, 1.66, 1.8, 4.8, 6.9], "RPBE": [0.12, 0.12, 13.0, 13.1, 13.1], "log10_prefactor": 19.4}], "C2H5*": [{"step": "C2H5* → CH3CH* + H*", "rev-vdW-DF2": [-0.12, 0.46, 9.0, 9.6, 10.1], "r²SCAN+rVV10": [-0.23, 0.4, 9.7, 10.2, 10.6], "optB88-vdW": [0.0, 0.59, 7.7, 8.5, 9.2], "RPBE": [0.0, 0.54, 8.1, 8.9, 9.5], "bonds_at_the_saddle": "C–H 1.56 Å", "log10_prefactor": 13.7}, {"step": "C2H5* → C2H4* + H*", "values": "as above"}, {"step": "C2H5* → CH2* + CH3*", "rev-vdW-DF2": [0.37, 1.54, -3.4, -0.6, 1.3], "r²SCAN+rVV10": [0.29, 1.51, -3.0, -0.3, 1.6], "optB88-vdW": [0.46, 1.66, -4.6, -1.6, 0.5], "RPBE": [0.48, 1.7, -5.1, -2.0, 0.1], "bonds_at_the_saddle": "C–C 1.93 Å", "log10_prefactor": 13.0}]}, "the_precursor_alone": {"about": "One dose and purge of the precursor on the clean face at 400 °C, in rev-vdW-DF2's simulation.", "gases_given_off_less_taken_up_per_nm2": {"H2(g)": 7.4, "Ir(EtCp)(cod)(g)": -0.91}, "left_on_each_nm2": {"C2*": 1.3, "CCCHCHCC*": 0.59, "CCHCHCC*": 0.4, "CCHCHCCC*": 0.3, "cyclo[C(CC)CCHCHCH]*": 0.26, "CCHCHCHC*": 0.24}, "one_of_its_routes": "Ir(EtCp)(cod)(g) → Ir(s) + cyclo[C(CC)CCHCHCH]* + CCCHCHCC* + 8 H2(g) + C2*", "steps": [{"step": "Ir(EtCp)(cod)(g) → Ir(EtCp)(cod)*", "values": "as above"}, {"step": "Ir(EtCp)(cod)* → Ir(cyclo[CH2CH2CHCHCH2CHCHCH])(EtCp)* + H*", "values": "as above"}, {"step": "Ir(cyclo[CH2CH2CHCHCH2CHCHCH])(EtCp)* → Ir(EtCp)* + cyclo[CH2CH2CHCHCH2CHCHCH]*", "values": "as above"}, {"step": "cyclo[CH2CH2CHCHCH2CHCHCH]* → cyclo[CCH2CH2CHCHCHCH2CH]* + H*", "values": "as above"}, {"step": "cyclo[CCH2CH2CHCHCHCH2CH]* → cyclo[CCCH2CH2CHCHCHCH2]* + H*", "values": "as above"}, {"step": "cyclo[CCCH2CH2CHCHCHCH2]* → cyclo[CCCH2CHCHCHCHCH2]* + H*", "values": "as above"}, {"step": "Ir(EtCp)* → Ir(cyclo[C(CHCH3)CHCHCHCH])* + H*", "values": "as above"}, {"step": "cyclo[CCCH2CHCHCHCHCH2]* → cyclo[CCCH2CHCHCHCHCH]* + H*", "values": "as above"}, {"step": "Ir(cyclo[C(CHCH3)CHCHCHCH])* → Ir* + cyclo[C(CHCH3)CHCHCHCH]*", "values": "as above"}, {"step": "cyclo[CCCH2CHCHCHCHCH]* → cyclo[CCCH2CHCHCCHCH]* + H*", "values": "as above"}, {"step": "cyclo[CCCH2CHCHCCHCH]* → cyclo[CCCH2CHCCCHCH]* + H*", "values": "as above"}, {"step": "cyclo[CCCH2CHCCCHCH]* → cyclo[CCCHCHCCCHCH]* + H*", "values": "as above"}, {"step": "cyclo[C(CHCH3)CHCHCHCH]* → cyclo[C(CHCH2)CHCHCHCH]* + H*", "values": "as above"}, {"step": "cyclo[C(CHCH2)CHCHCHCH]* → cyclo[C(CCH2)CHCHCHCH]* + H*", "values": "as above"}, {"step": "cyclo[CCCHCHCCCHCH]* → CHCHCCCHCHCC*", "values": "as above"}, {"step": "cyclo[C(CCH2)CHCHCHCH]* → cyclo[C(CCH)CHCHCHCH]* + H*", "values": "as above"}, {"step": "cyclo[C(CCH)CHCHCHCH]* → cyclo[C(CCH)CCHCHCH]* + H*", "values": "as above"}, {"step": "CHCHCCCHCHCC* → CCCHCHCC* + C2H2*", "values": "as above"}, {"step": "cyclo[C(CCH)CCHCHCH]* → cyclo[C(CC)CCHCHCH]* + H*", "values": "as above"}, {"step": "C2H2* → CHC* + H*", "rev-vdW-DF2": [0.52, 1.67, -2.4, 0.5, 2.6], "r²SCAN+rVV10": [0.47, 1.72, -2.9, 0.1, 2.2], "optB88-vdW": [0.55, 1.74, -3.1, -0.1, 2.0], "RPBE": [0.57, 1.69, -2.6, 0.3, 2.4], "bonds_at_the_saddle": "C–H 1.43 Å", "log10_prefactor": 15.2}, {"step": "CHC* → C2* + H*", "rev-vdW-DF2": [0.0, 1.06, 3.1, 4.9, 6.2], "r²SCAN+rVV10": [-0.06, 1.07, 3.0, 4.8, 6.1], "optB88-vdW": [0.0, 1.09, 2.7, 4.6, 5.9], "RPBE": [0.08, 1.14, 2.3, 4.2, 5.6], "bonds_at_the_saddle": "C–H 1.48 Å", "log10_prefactor": 14.2}, {"step": "2 H* → H2*, with no saddle by assumption", "times": "8", "values": "as above"}, {"step": "H2* → H2(g)", "times": "8", "values": "as above"}, {"step": "Ir* → Ir(s)", "values": "as above"}]}, "by_thermodynamics": {"about": "Each reactant's most favourable overall reaction by itself or with the film, whatever its rate, among the calculated solids and this network's gases, by rev-vdW-DF2's free energy at 300 °C.", "Ir(EtCp)(cod)": {"reaction": "Ir(EtCp)(cod)(g) → Ir(s) + 39/4 C(s) + 21/4 CH4(g)", "electronic energy, and free energy at 200, 300 and 400 °C with each gas at 1 bar, in eV": {"rev-vdW-DF2": [-5.79, -8.85, -9.42, -9.96], "r²SCAN+rVV10": [-5.97, -9.03, -9.59, -10.14], "optB88-vdW": [-5.98, -9.04, -9.61, -10.15], "RPBE": [-5.19, -8.25, -8.82, -9.37]}, "agreement": "The functionals agree on the sign at 300 °C, where they differ by up to 0.79 eV, or 8% of its mean size."}, "Al(C2H5)3": {"reaction": "1/2 IrAl(s) + Al(C2H5)3(g) → 1/2 IrAl3(s) + 9/4 C(s) + 15/4 CH4(g)", "electronic energy, and free energy at 200, 300 and 400 °C with each gas at 1 bar, in eV": {"rev-vdW-DF2": [-2.57, -4.08, -4.36, -4.63], "r²SCAN+rVV10": [-2.7, -4.21, -4.49, -4.76], "optB88-vdW": [-2.45, -3.96, -4.24, -4.51], "RPBE": [-2.46, -3.97, -4.25, -4.52]}, "agreement": "The functionals agree on the sign at 300 °C, where they differ by up to 0.25 eV, or 6% of its mean size."}}, "decomposition_in_the_gas": {"method": "Single points in Gaussian bases in our DFT code, on PBE0-D3(BJ) structures, for the single steps that a search with the learned potential OrbMol-v2 found likeliest. Saddles have transition-state theory's rates, and bonds that break without one a ceiling, from rejoining at every collision. The rates are for 10 Pa of the vapour in 100 Pa of N2, and are forward ones alone, so less is lost where the products rejoin. Surfaces, chains and routes of several steps aren't counted, and can be far faster. Against 5 measured rates of silanes' and aluminium alkyls' eliminations at high pressure, the rates were off by a mean factor of 18.1 in ωB97M-V, 19.8 in PBE0-D3(BJ) and 86.0 in r²SCAN-D4. As free-energy barriers, in ωB97M-V, 8 differences between them of over 0.2 eV (0.68 on average) were 29% off, and 100% had the right sign. So ωB97M-V missed our pass mark (tenfold, with differences under 50% off and 85% right in sign). No transition metal's rate was checked, nor the slowing at low pressure. These rates aren't in the simulation.", "Ir(EtCp)(cod)": {"fastest_at_400_°C": "Ir(EtCp)(cod) → Ir(cyclo[C(CH2)CHCHCHCH])(cod) + CH3", "doubts": ["A cyclic diene can pass its hydrogens to the metal and on to another ligand, or lose them as H2, in several steps, which the total lacks."], "log10 of a ceiling on the calculated channels' forward rate per second at 200, 300 and 400 °C": {"ωB97M-V": [-18.6, -12.0, -7.3], "PBE0-D3(BJ)": [-16.9, -10.6, -6.1], "r²SCAN-D4": [-13.4, -7.7, -3.7], "ωB97M(2)": [-18.9, -12.2, -7.5]}}, "Al(C2H5)3": {"fastest_at_400_°C": "Al(C2H5)3 → AlH(C2H5)2 + C2H4", "log10 of the calculated channels' forward rate per second at 200, 300 and 400 °C": {"ωB97M-V": [-1.5, 1.0, 2.8], "PBE0-D3(BJ)": [-0.8, 1.6, 3.3], "r²SCAN-D4": [0.5, 2.6, 4.2], "ωB97M(2)": [-2.0, 0.6, 2.4], "CCSD(T)": [-1.8, 0.8, 2.6]}}}}, "simulated_growth": {"about": "Simulated every 25 °C. Growth is the metal's atoms a nm² in the last cycle, and counts from 0.15. It's unlimited, as in chemical vapour deposition, if it's over 30 or if a dose of the precursor by itself still deposits over a quarter as much after 200 to 1,900 s of it, on the shared steps, which lack any traps or routes that this cycle's add. That deposit may then still be changing, by tenfold or more. What one reactant deposits otherwise is named at about that share, and etching is a net loss of the metal. Such rates assume an endless supply of gas. Self-limited growth needn't be saturated, since the cycle may clear the residues that stop a reactant by itself. A window is where growth is self-limited, the metal's share of the deposit is within 9 at.% of the film's, the precursor doesn't go on depositing with its residues, and no foreign solid is named. One is named only if it's favoured at the end of every dose (in unlimited growth, of the precursor's), among the elements and the incomplete set of compounds, nearly all binary, that were calculated. The face also has to hold over one atom a nm² of each of its foreign elements, even if only in whole ligands, so a solid may be favoured within a window too. Of several, the one that gains most for each of its atoms is named, though another may be more stable. All four functionals put every checked deposition from a halide, a carbonyl or RuO4 too far uphill, by about half of its enthalpy's mean size, so a lack of growth, or etching, may be false even where they agree.", "doubt": "The precursor's carbon has no sink in the model's main runs, so any that stays shuts the face, and limits the growth by assumption. A lack of deposition by the precursor alone, or a window's upper end, is therefore no sign that it's stable. In the other limit, if its carbon can also become graphite with no barrier, which may be too easy, the precursor alone first goes on depositing at 400 °C in rev-vdW-DF2. Only bare C atoms and chains become graphite, so any other fragments can jam the face, and delay that by over 100 K.", "rev-vdW-DF2": {"outcomes": {"50 to 100 °C": "no growth of IrAl", "125 to 175 °C": "no growth of IrAl, with solid C favoured", "200 to 325 °C": "no growth of IrAl", "350 to 650 °C": "no growth of IrAl, with solid C favoured"}, "°C": [100, 150, 200, 250, 300, 350, 400], "Ir in a cycle": [0, 0, 0, 0, 0, 0, 0], "Al in a cycle": [0, 0, 0, 0.022, 0.009, 0, 0], "Ir from the precursor alone, with no sink for its carbon": [0, 0, 0, 0, 0, 0, 0], "Ir from the precursor alone, if its residues can form solids, and its carbon graphite, with no barrier": [0, 0, 0, 0, 0.0091, 0.014, 0.23], "still_changing_in_the_last_cycle": "225 to 250 and 300 to 325 °C", "C left in broken ligands by its first dose": [19, 18, 16, 14, 13, 13, 14], "at_400_°C_where_the_cycles_give_no_growth": {"left_on_each_nm2": {"Al*": 5.1, "Al(C2H5)*": 4.7, "CCCHCHCC*": 1.9, "cyclo[C(CC)CCHCHCH]*": 0.63}, "most_limiting_step": "The face is still slowly filling with C, of which the doses remove less than they bring."}}, "r²SCAN+rVV10": {"outcomes": {"50 to 175 °C": "no growth of IrAl", "200 to 225 °C": "no growth of IrAl, with solid C favoured", "250 to 350 °C": "no growth of IrAl", "375 to 650 °C": "no growth of IrAl, with solid C favoured"}, "°C": [100, 150, 200, 250, 300, 350, 400], "Ir in a cycle": [0, 0, 0.0054, 0, 0, 0, 0], "Al in a cycle": [0, 0, 0, 0.0059, 0.066, 0.015, 0.0061], "Ir from the precursor alone, with no sink for its carbon": [0, 0, 0, 0.0074, 0, 0, 0], "Ir from the precursor alone, if its residues can form solids, and its carbon graphite, with no barrier": [0, 0, 0, 0.008, 0, 0, 0], "still_changing_in_the_last_cycle": "300 to 400 °C", "C left in broken ligands by its first dose": [19, 19, 19, 19, 18, 16, 17], "at_400_°C_where_the_cycles_give_no_growth": {"left_on_each_nm2": {"Al*": 6.2, "Al(C2H5)*": 4.7, "CCCHCHCC*": 1.8, "cyclo[C(CC)CCHCHCH]*": 0.97}, "most_limiting_step": "The face is still slowly filling with C, of which the doses remove less than they bring."}}, "optB88-vdW": {"outcomes": {"50 to 75 °C": "no growth of IrAl", "100 to 175 °C": "no growth of IrAl, with solid C favoured", "200 to 300 °C": "no growth of IrAl", "325 to 650 °C": "no growth of IrAl, with solid C favoured"}, "°C": [100, 150, 200, 250, 300, 350, 400], "Ir in a cycle": [0, 0, 0, 0, 0, 0, 0], "Al in a cycle": [0, 0, 0, 0.0067, 0.0082, 0, 0], "Ir from the precursor alone, with no sink for its carbon": [0, 0, 0, 0, 0, 0, 0], "Ir from the precursor alone, if its residues can form solids, and its carbon graphite, with no barrier": [0, 0, 0, 0, 0.0061, 0.029, 0.48], "still_changing_in_the_last_cycle": "200 to 225 °C", "C left in broken ligands by its first dose": [12, 16, 18, 17, 17, 16, 15], "at_400_°C_where_the_cycles_give_no_growth": {"left_on_each_nm2": {"Al(C2H5)*": 4.7, "Al*": 4.0, "CCCHCHCC*": 1.2, "CCCHCCC*": 1.2}, "most_limiting_step": "The face is still slowly filling with C, of which the doses remove less than they bring."}}, "RPBE": {"outcomes": {"50 to 100 °C": "no growth of IrAl", "125 to 650 °C": "no growth of IrAl, with solid C favoured"}, "°C": [100, 150, 200, 250, 300, 350, 400], "Ir in a cycle": [0, 0, 0, 0, 0, 0, 0], "Al in a cycle": [0, 0, 0, 0, 0, 0, 0], "Ir from the precursor alone, with no sink for its carbon": [0, 0, 0, 0, 0, 0, 0], "Ir from the precursor alone, if its residues can form solids, and its carbon graphite, with no barrier": [0, 0, 0, 0, 0, 0, 0], "still_changing_in_the_last_cycle": "350 °C", "C left in broken ligands by its first dose": [0, 0, 0, 0, 0, 0, 0], "at_400_°C_where_the_cycles_give_no_growth": {"left_on_each_nm2": {"Al(C2H5)*": 4.7, "Al*": 4.0, "CCCHCCC*": 2.1, "CCCHCHCC*": 1.4}}}, "rev-vdW-DF2, if every adsorbate crowds every other": {"50 to 275 °C": "no growth of IrAl", "300 to 650 °C": "no growth of IrAl, with solid C favoured"}}, "one_simulated_cycle": {"about": "Cycle 100 of rev-vdW-DF2's simulation at 400 °C, on each nm². Only the largest amounts are given.", "doses": [{"dose": "Ir(EtCp)(cod)", "gases_given_off_less_taken_up": {}, "left_after_its_purge": {"Al*": 5.1, "Al(C2H5)*": 4.7, "CCCHCHCC*": 1.9, "cyclo[C(CC)CCHCHCH]*": 0.62, "CCCHCCC*": 0.46, "CCHCHCCC*": 0.33}, "change_in_solids": {}}, {"dose": "Al(C2H5)3", "gases_given_off_less_taken_up": {"C2H4(g)": 0.011}, "left_after_its_purge": {"Al*": 5.1, "Al(C2H5)*": 4.7, "CCCHCHCC*": 1.9, "cyclo[C(CC)CCHCHCH]*": 0.63, "CCCHCCC*": 0.46, "CCHCHCCC*": 0.33}, "change_in_solids": {}}], "atoms_still_piling_up_in_each_cycle": {"H": 0.0063}}, "simulated_window_up_to_400_°C": {"rev-vdW-DF2": "none", "r²SCAN+rVV10": "none", "optB88-vdW": "none", "RPBE": "none", "agreement": "No functional has one.", "rev-vdW-DF2, if every adsorbate crowds every other": "none"}}